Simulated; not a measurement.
{"material": "amorphous SiO₂/largely crystalline HfO₂ with an oxide layer of 75% Ti and 25% Ce", "family": "dipole layers between amorphous silica and largely crystalline hafnia", "design": {"dopant": "Ti", "codopant": "Ce", "share": 25}, "added_cations_1e14_per_cm2": {"Ce": 1.81, "Ti": 5.44}, "method": "Learned potentials made this structure. NEP89 quenched the two films, and PET-MAD relaxed them, and then, with every mass set to 25 u, melted the middle of the stack at 5000 K, held it at 3200 K for 4.5 ps, cooled it to 1400 K in 9 ps and then to 100 K, and relaxed it. r²SCAN at 500 eV (PAW, Γ point, dipole correction) then relaxed it for up to 12 steps, towards 0.12 eV/Å. Atoms tagged 0 stayed where the potentials put them, and those tagged 2 moved as one body. The undoped stacks' and crystalline oxides' values were calculated beforehand in the DFT code, with the same PAW files. A threshold shift is the vacuum step of a blank, which is the same stack with a layer of HfO₂, less this stack's.", "check_against_measurements": "This method missed its check: for six elements, differences between mean shifts were 0.32 V off, where 0.25 was allowed and predicting no change gives 0.44. That supports a large change's direction, and not its size. The other quantities are unchecked. No measured shift was compared for Ce. Measured with Ti alone, in other stacks: about +0.25 V for 1 nm of its oxide (Maeng et al., Applied Physics Letters 96, 082905, 2010).", "limits": "There is no silicon channel, gate metal or fixed charge, and the layer was put at the interface by hand. The potentials have no explicit long-range electrostatics. PET-MAD's energies favour large dipoles more than r²SCAN's do, so it probably exaggerates differences between layers. The slab's free faces can set its gap. The melt's height is fixed by an assumed volume for each oxide, which the added thickness mostly repeats.", "note": "This is one small glass. Its step scatters from glass to glass by 0.6 to 1.2 V, depending on the layer, so only the mean of many is a prediction. A state's shares are as the DFT code divides it among the atoms, and another division would give other shares.", "zero_of_the_shifts": "The blank only adds HfO₂ to HfO₂, which should shift nothing, yet its vacuum step lies 0.26 ± 0.05 V from that of the stack with no layer, for an unknown cause. So the zero of these shifts is unsure by about that much, and those from the blank were mostly more negative than the measured ones.", "threshold_shift_of_all_cells_V": {"mean": -0.278, "standard_error": 0.061, "cells": 122, "mean_from_the_stack_with_no_layer": -0.015}, "r2SCAN": {"vacuum_step_hafnia_less_silica_eV": -0.274, "slab_gap_eV": 0.787, "highest_filled_state_shares": {"O": 0.95, "Si": 0.0, "Hf": 0.05, "Ti": 0.0, "Ce": 0.0}, "lowest_empty_state_shares": {"O": 0.03, "Si": 0.0, "Hf": 0.0, "Ti": 0.0, "Ce": 0.96}, "threshold_shift_V": -0.992, "largest_force_left_eV_per_angstrom": 0.097, "dopants": {"Ce": {"effective_coordination_number": 5.11, "oxygen_bond_angstrom": 2.244, "share_of_its_oxygens_on_Si": 0.7, "share_of_its_oxygens_on_Hf": 0.2}, "Ti": {"effective_coordination_number": 4.8, "oxygen_bond_angstrom": 1.909, "share_of_its_oxygens_on_Si": 0.42, "share_of_its_oxygens_on_Hf": 0.46}}, "Si_O_Si_bridges": 38, "oxygens_on_one_Si": 20, "O_O_bonds": 0}, "structure_from_the_learned_potentials": {"cell_angstrom": [10.5, 10.5, 29.0], "elements": "O O Si O O O O O O Si Si O Si Si Si O O O Si O O O Si O O O Si Si O O Si O O O Si O Si O O Si O O O O O Si O Si O Si Si O O Si Si Si O O O O O Si O O O O Si Si O O O O Hf O O Hf Hf O O Hf O O O Hf O O O O O O O O O Hf O O O Hf Hf O O Hf O Hf O O Hf O Hf O Hf O O O Hf O Hf Hf O O O O O Hf Hf O Hf Hf Hf Hf O O O O O O Hf O O O O Hf O O O O O O O Ti O O Ti Ce O O Ce O O Ti Ti O O O Ti O O Ti", "tags": "011110111000001011111011111000010110111000100010011000110110111011010101211221211111222112112222112221111222212121111222221121121111112211222222111111111111111111111111", "positions_angstrom": [[4.499, 5.243, 8.016], [1.894, 2.716, 9.773], [6.682, 5.807, 11.724], [0.917, 10.45, 16.138], [1.51, 8.104, 10.688], [5.368, 9.921, 7.846], [2.806, 2.699, 13.411], [0.272, 10.275, 9.734], [9.935, 5.107, 10.527], [0.792, 3.009, 8.666], [7.914, 2.068, 6.392], [8.447, 5.785, 8.525], [2.76, 0.124, 5.652], [0.438, 2.083, 5.882], [9.014, 6.315, 9.932], [2.792, 8.955, 5.238], [0.553, 6.668, 15.264], [9.778, 7.691, 9.533], [0.593, 9.203, 17.083], [7.961, 6.647, 11.146], [0.34, 1.448, 14.204], [0.823, 3.657, 5.497], [3.103, 7.981, 10.544], [5.859, 1.402, 9.785], [9.701, 8.996, 11.783], [9.903, 2.495, 9.415], [9.911, 2.077, 13.067], [3.788, 9.513, 8.039], [1.086, 4.467, 7.948], [6.609, 2.054, 5.387], [2.963, 7.455, 6.069], [3.533, 6.451, 10.132], [4.731, 3.863, 5.762], [5.65, 2.313, 12.265], [4.527, 5.235, 9.644], [4.02, 1.155, 5.233], [0.036, 4.906, 12.03], [8.5, 0.61, 10.628], [3.73, 8.307, 12.02], [8.201, 5.135, 7.068], [9.337, 1.757, 5.639], [6.716, 5.608, 6.499], [6.049, 6.736, 15.865], [8.079, 3.522, 7.096], [2.84, 0.066, 7.271], [6.01, 0.874, 8.261], [5.97, 5.539, 10.283], [5.057, 2.26, 5.919], [9.622, 5.495, 6.298], [9.957, 1.103, 10.238], [4.949, 2.288, 10.801], [3.342, 8.028, 7.546], [1.396, 0.926, 5.191], [5.08, 5.308, 6.487], [1.071, 0.025, 14.541], [3.196, 3.251, 14.911], [7.493, 1.018, 7.582], [10.445, 2.444, 17.622], [10.391, 6.345, 12.719], [1.676, 6.366, 6.086], [4.3, 3.716, 10.276], [4.448, 7.536, 13.272], [8.44, 1.397, 13.183], [4.261, 6.503, 5.688], [3.603, 9.249, 9.642], [7.305, 10.48, 18.177], [0.707, 5.04, 6.435], [0.068, 8.789, 10.433], [0.707, 1.94, 7.464], [1.559, 4.381, 11.834], [5.08, 1.998, 7.532], [3.585, 1.442, 11.197], [9.113, 4.714, 22.27], [5.466, 10.32, 20.211], [3.379, 6.832, 14.225], [3.861, 2.127, 23.375], [7.361, 2.128, 23.377], [4.483, 0.957, 17.92], [5.61, 6.076, 23.75], [5.933, 0.387, 16.71], [8.646, 2.282, 19.219], [9.315, 7.362, 19.667], [0.252, 9.181, 14.115], [2.416, 6.497, 15.898], [0.357, 8.851, 21.994], [9.114, 3.272, 23.799], [3.861, 8.85, 21.991], [7.157, 7.497, 18.38], [9.194, 4.02, 15.756], [3.865, 6.128, 21.791], [9.824, 3.685, 12.903], [7.235, 2.205, 16.606], [7.355, 8.849, 21.992], [9.106, 9.963, 22.277], [7.359, 6.13, 21.791], [9.106, 0.828, 23.749], [2.126, 7.256, 19.575], [0.463, 6.07, 19.684], [5.609, 9.966, 22.28], [7.366, 3.6, 21.983], [2.11, 3.269, 23.793], [10.455, 1.294, 19.423], [5.577, 2.458, 19.986], [3.876, 1.468, 19.712], [9.256, 4.871, 20.21], [0.361, 6.13, 21.79], [5.614, 4.716, 22.268], [5.61, 0.831, 23.756], [0.358, 7.373, 23.38], [8.944, 10.283, 20.184], [3.86, 7.374, 23.38], [0.29, 1.619, 11.677], [9.105, 8.518, 23.804], [5.741, 5.148, 20.034], [9.544, 5.886, 16.322], [1.995, 4.818, 20.219], [7.608, 5.892, 19.625], [0.359, 2.127, 23.374], [2.109, 6.074, 23.746], [3.863, 3.598, 21.981], [2.109, 0.828, 23.747], [0.357, 0.879, 21.79], [0.691, 5.339, 17.702], [6.998, 1.152, 19.832], [7.356, 7.374, 23.381], [7.086, 9.272, 16.016], [1.896, 3.317, 17.521], [2.109, 9.961, 22.275], [8.634, 8.953, 18.621], [3.791, 5.626, 19.487], [8.524, 6.882, 14.852], [8.208, 4.967, 17.852], [7.1, 4.57, 12.66], [4.697, 9.045, 17.194], [3.867, 0.879, 21.792], [2.109, 8.517, 23.802], [3.258, 8.746, 18.867], [9.77, 8.226, 17.017], [7.357, 0.88, 21.793], [0.361, 3.599, 21.979], [5.606, 8.521, 23.809], [2.113, 4.713, 22.268], [9.11, 6.076, 23.748], [5.612, 3.274, 23.794], [5.198, 8.721, 14.093], [2.343, 4.513, 15.592], [2.546, 10.42, 13.927], [3.54, 3.883, 18.442], [1.848, 2.043, 19.237], [9.716, 7.81, 13.596], [6.299, 10.123, 11.97], [1.961, 8.334, 17.164], [6.906, 8.018, 14.848], [6.646, 3.064, 14.169], [4.746, 7.526, 19.348], [5.601, 1.03, 14.771], [4.484, 0.247, 13.095], [3.83, 6.348, 17.42], [0.098, 10.012, 18.428], [8.641, 3.145, 17.337], [8.007, 10.228, 12.206], [2.545, 10.152, 20.031], [8.034, 8.769, 13.441], [2.752, 2.208, 16.073], [5.461, 7.448, 17.449], [5.681, 6.67, 12.68], [4.768, 3.705, 14.813], [2.124, 2.66, 11.608]]}, "structure_after_r2SCAN": {"cell_angstrom": [10.5, 10.5, 29.0], "elements": "O O Si O O O O O O Si Si O Si Si Si O O O Si O O O Si O O O Si Si O O Si O O O Si O Si O O Si O O O O O Si O Si O Si Si O O Si Si Si O O O O O Si O O O O Si Si O O O O Hf O O Hf Hf O O Hf O O O Hf O O O O O O O O O Hf O O O Hf Hf O O Hf O Hf O O Hf O Hf O Hf O O O Hf O Hf Hf O O O O O Hf Hf O Hf Hf Hf Hf O O O O O O Hf O O O O Hf O O O O O O O Ti O O Ti Ce O O Ce O O Ti Ti O O O Ti O O Ti", "tags": "011110111000001011111011111000010110111000100010011000110110111011010101211221211111222112112222112221111222212121111222221121121111112211222222111111111111111111111111", "positions_angstrom": [[4.499, 5.243, 8.016], [1.964, 2.685, 9.694], [6.754, 5.846, 11.644], [1.158, 10.711, 16.076], [1.56, 8.138, 10.71], [5.368, 9.921, 7.846], [2.937, 3.017, 13.314], [0.352, 10.335, 9.77], [9.94, 5.234, 10.534], [0.792, 3.009, 8.666], [7.914, 2.068, 6.392], [8.447, 5.785, 8.525], [2.76, 0.124, 5.652], [0.438, 2.083, 5.882], [9.03, 6.414, 9.889], [2.792, 8.955, 5.238], [0.699, 7.02, 15.19], [9.826, 7.776, 9.49], [0.798, 9.491, 17.025], [7.939, 6.797, 11.05], [0.639, 1.672, 14.156], [0.823, 3.657, 5.497], [3.156, 8.037, 10.578], [5.908, 1.435, 9.775], [9.754, 9.03, 11.79], [9.93, 2.551, 9.442], [10.14, 2.25, 13.059], [3.788, 9.513, 8.039], [1.086, 4.467, 7.948], [6.609, 2.054, 5.387], [2.963, 7.455, 6.069], [3.621, 6.517, 10.15], [4.731, 3.863, 5.762], [5.839, 2.386, 12.216], [4.555, 5.27, 9.646], [4.02, 1.155, 5.233], [0.155, 5.076, 11.985], [8.633, 0.719, 10.746], [3.837, 8.394, 12.026], [8.201, 5.135, 7.068], [9.337, 1.757, 5.639], [6.716, 5.608, 6.499], [6.256, 6.827, 15.919], [8.079, 3.522, 7.096], [2.84, 0.066, 7.271], [6.01, 0.874, 8.261], [6.04, 5.465, 10.226], [5.057, 2.26, 5.919], [9.622, 5.495, 6.298], [10.079, 1.18, 10.299], [5.042, 2.336, 10.811], [3.342, 8.028, 7.546], [1.396, 0.926, 5.191], [5.08, 5.308, 6.487], [1.362, 0.249, 14.488], [3.391, 3.477, 14.818], [7.493, 1.018, 7.582], [10.778, 2.681, 17.616], [10.52, 6.5, 12.703], [1.676, 6.366, 6.086], [4.268, 3.759, 10.349], [4.584, 7.594, 13.254], [8.684, 1.556, 13.245], [4.261, 6.503, 5.688], [3.625, 9.286, 9.641], [7.626, 10.761, 18.11], [0.707, 5.04, 6.435], [0.122, 8.839, 10.439], [0.707, 1.94, 7.464], [1.661, 4.57, 11.637], [5.08, 1.998, 7.532], [3.713, 1.482, 11.25], [9.441, 4.982, 22.232], [5.798, 10.607, 20.148], [3.519, 6.999, 14.27], [4.189, 2.395, 23.337], [7.689, 2.396, 23.339], [4.884, 1.394, 17.869], [5.938, 6.344, 23.712], [6.193, 0.594, 16.71], [8.964, 2.539, 19.161], [9.66, 7.597, 19.562], [0.628, 9.417, 13.941], [2.568, 6.709, 15.971], [0.685, 9.118, 21.956], [9.442, 3.54, 23.761], [4.189, 9.118, 21.952], [7.437, 7.766, 18.42], [9.594, 4.199, 15.752], [4.193, 6.396, 21.753], [10.024, 3.853, 12.904], [7.563, 2.439, 16.486], [7.684, 9.117, 21.954], [9.434, 10.23, 22.239], [7.687, 6.398, 21.753], [9.435, 1.096, 23.711], [2.409, 7.484, 19.555], [0.776, 6.287, 19.662], [5.937, 10.234, 22.242], [7.694, 3.868, 21.945], [2.438, 3.537, 23.755], [10.805, 1.551, 19.403], [5.892, 2.735, 20.018], [4.229, 1.688, 19.711], [9.574, 5.119, 20.162], [0.69, 6.398, 21.752], [5.942, 4.984, 22.23], [5.938, 1.099, 23.718], [0.686, 7.641, 23.342], [9.261, 10.565, 20.142], [4.188, 7.642, 23.342], [0.458, 1.76, 11.66], [9.433, 8.786, 23.766], [6.046, 5.449, 19.977], [9.778, 6.032, 16.322], [2.322, 5.052, 20.163], [7.91, 6.143, 19.59], [0.688, 2.395, 23.335], [2.437, 6.342, 23.708], [4.192, 3.866, 21.943], [2.438, 1.095, 23.708], [0.685, 1.147, 21.752], [1.038, 5.661, 17.58], [7.313, 1.436, 19.805], [7.684, 7.642, 23.343], [7.074, 9.192, 16.23], [2.224, 3.553, 17.469], [2.437, 10.229, 22.236], [8.924, 9.218, 18.611], [4.103, 5.933, 19.417], [8.704, 6.924, 14.852], [8.506, 5.179, 17.802], [7.295, 4.656, 12.575], [4.823, 9.433, 17.179], [4.195, 1.147, 21.754], [2.437, 8.785, 23.764], [3.455, 8.969, 18.772], [9.922, 8.621, 16.901], [7.685, 1.148, 21.755], [0.69, 3.867, 21.941], [5.934, 8.789, 23.77], [2.441, 4.981, 22.23], [9.438, 6.344, 23.71], [5.94, 3.542, 23.756], [5.462, 8.729, 14.016], [2.574, 4.742, 15.528], [2.885, 10.669, 13.973], [3.84, 4.296, 18.263], [2.215, 2.304, 19.18], [10.049, 7.934, 13.767], [6.56, 10.102, 12.022], [2.111, 8.556, 17.115], [7.11, 8.065, 14.891], [6.885, 3.166, 14.117], [5.036, 7.859, 19.256], [5.946, 1.121, 14.715], [4.77, 0.303, 13.064], [4.049, 6.784, 17.371], [0.424, 10.275, 18.412], [8.95, 3.326, 17.315], [8.265, 10.298, 12.329], [2.876, 10.406, 19.968], [8.413, 9.074, 13.789], [3.003, 2.426, 15.991], [5.785, 7.874, 17.402], [5.684, 6.618, 12.592], [4.99, 3.821, 14.698], [2.325, 2.88, 11.506]]}, "run_times": ["melt and quench of 2 cells with the learned potential PET-MAD, 64 runs (168 atoms): 2,931 to 5,860 s each on 4 vCPUs (AMD EPYC).", "r²SCAN relaxation, 128 runs (168 atoms): 215 to 11,271 s each on 16 vCPUs (AMD EPYC, Intel Xeon).", "HSE06 single point, 4 runs (168 atoms): 455 to 694 s each on 16 vCPUs (AMD EPYC)."]}